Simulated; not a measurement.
{"series": "the passivants of one N vacancy (at N179, a vacancy of N) in a stack of h-BN on monolayer MoS₂, by the passivant", "what_changes": "the passivant", "about": "These values are gathered from the members' own records, and the series may have further members that aren't given here. A pair of members is compared in the methods that have both. The methods disagree on it if two put it in opposite orders, each by more than any stated margin, and it's otherwise too close to tell if one is within that margin. Signs are counted likewise. A percentage is null where the mean size is within the margin. Agreement between methods doesn't show that they're right.", "quantities": [{"quantity": "the binding energy against the free atoms or radicals, in eV, with the Fermi level at mid-gap in monolayer MoS₂", "methods_and_checks": ["Plane-wave PAW DFT, with waves that fade out about a cutoff of 510 eV and end at 561, the one k-point (¼, ¼, ¼) and 0.01 eV of Gaussian smearing. The meta-GGA r²SCAN and the screened hybrid HSE06 each relaxed all the atoms, at a fixed lattice. In this stack r²SCAN has rVV10 and HSE06 has D3(BJ), and the others have no dispersion. In the model that corrects for periodic images, the sheet has its bulk crystal's permittivities over one layer's spacing, and a further 0.6 Å of vacuum, with smoothed edges, parts it from the insulator on each side. That width was fitted to the far atoms' potentials in 58 charged states of such stacks with glasses, and in five with h-BN. The learned potential PET-MAD proposed the forms. Each defect is in its lowest held charge, and a group such as OH is whole unless a note says otherwise. A layer's band edges are calculated apart, in the same functional on a k-mesh, and lined up by the potential at its inner atoms. They are the bulk material's, and lack a thin layer's confinement, though a monolayer's are those of the lone sheet. A crystal's have r²SCAN's shift from spin–orbit coupling, which nothing else has, and a glass's lie in the tails of its bands. Against 10 measured activation energies of H₂'s reaction with dangling bonds and of the H's loss, with zero-point terms, HSE06 was 0.35 eV off on average (16% of their size). That missed our marks, but beat predicting no change between like cases. The others' mean misses were: HISS 0.36 eV (17%), r²SCAN 0.39 eV (18%). At the Si and Ge of a channel, its barriers counted from H₂ in the gas were on average 0.33 eV too low (21%), and its energies to free an H atom 0.48 eV too high (18%). Some of the measured barriers count from H₂ dissolved in the oxide, which could move that first error by 0.1 eV (6%) either way. Those are all in Si, SiGe, SiC or SiO₂, and no other material's, passivant's or step's energy was checked. r²SCAN's anharmonic X–H stretches were on average 2.6% from 12 measured ones, some of them on free surfaces. That failed our check, as it did no better between like cases than predicting no change. Against 10 measured levels of dangling bonds at Si and SiC under SiO₂, HSE06 was 0.58 eV off on average (28% of the gap). That failed our check, as it did no better between like cases than predicting no change. On Si its +1/0 levels were on average 0.31 eV too low (28%), and its 0/−1 levels 0.13 eV too high (12%). On SiC those of a C adatom over a second-layer C, which may not be the measured centre, were 2.01 eV too high (62%). Against 46 measured levels of main-group defects in bulk crystals, placed in the middle of such stacks' channels, HSE06 gave a value for 43, and was 0.13 eV off on average (7% of the gap). That missed our marks, but beat predicting no change between like cases. Against 24 measured levels of transition metals placed likewise, HSE06 was 0.18 eV off on average (13% of the gap). That passed our check. Against 9 measured levels in insulators, which are less surely assigned, HSE06 gave a value for 7, and was 0.54 eV off on average (8% of the insulator's calculated gap), mostly too low. That missed our marks, but beat predicting no change between like cases. Against 36 measured valence offsets at insulators, HSE06 was 0.73 eV off on average (36% of their size), mostly too low. That missed our marks, but beat predicting no change between like cases. HSE06's isotropic hyperfine couplings were a median of 22% from 9 measured ones. That missed our marks, but beat predicting no change between like cases."], "members": [{"member": "F", "note": "At mid-gap HSE06 has the charge +1 when bare, and +2 with the passivant. Bare: In HSE06's charge +1 the atoms that have moved or rebonded reach nearly or right across the cell, so that form may need its own periodic images. Bare: In HSE06's charge +1 the whole sheet has slid along the film, as only so small a cell allows. That is in its energy. With the passivant: In HSE06 these atoms have left their sites in the clean stack, by up to 1.7 Å: in charge 0, F331. The energies and levels of such a charge include that rearrangement. With the passivant: In HSE06's charge +2, +1 and 0 the whole sheet has slid along the film, as only so small a cell allows. That is in its energy.", "HSE06": 4.57, "HISS": 4.93, "r²SCAN": 4.67}, {"member": "H", "note": "At mid-gap HSE06 has the charge +1 when bare, and 0 with the passivant. Bare: In HSE06's charge +1 the atoms that have moved or rebonded reach nearly or right across the cell, so that form may need its own periodic images. Bare: In HSE06's charge +1 the whole sheet has slid along the film, as only so small a cell allows. That is in its energy. With the passivant: In HSE06 these atoms have left their sites in the clean stack, by up to 1.7 Å: in charge 0, H331. The energies and levels of such a charge include that rearrangement. With the passivant: In HSE06's charge +2, +1 and 0 the whole sheet has slid along the film, as only so small a cell allows. That is in its energy.", "HSE06": 2.2, "HISS": 2.07, "r²SCAN": 2.22}], "agreement": {"margin": 0.05, "all methods": {"on_each_member's_sign": {"agree": 2, "disagree": 0}, "on_each_pair's_order": {"agree": 1, "disagree": 0}}, "HISS against HSE06": {"on_each_member's_sign": {"agree": 2, "disagree": 0}, "on_each_pair's_order": {"agree": 1, "disagree": 0}, "mean_difference": 0.115, "mean_absolute_difference_as_percent_of_the_mean_size": 7.2, "mean_absolute_difference_in_changes_between_members_as_percent_of_their_mean_size": 20.7}, "r²SCAN against HSE06": {"on_each_member's_sign": {"agree": 2, "disagree": 0}, "on_each_pair's_order": {"agree": 1, "disagree": 0}, "mean_difference": 0.06, "mean_absolute_difference_as_percent_of_the_mean_size": 1.8, "mean_absolute_difference_in_changes_between_members_as_percent_of_their_mean_size": 3.4}}}, {"quantity": "the energy that passivation takes up, in eV, with atoms exchanged with their elements and the Fermi level at mid-gap in monolayer MoS₂", "methods_and_checks": ["Plane-wave PAW DFT, with waves that fade out about a cutoff of 510 eV and end at 561, the one k-point (¼, ¼, ¼) and 0.01 eV of Gaussian smearing. The meta-GGA r²SCAN and the screened hybrid HSE06 each relaxed all the atoms, at a fixed lattice. In this stack r²SCAN has rVV10 and HSE06 has D3(BJ), and the others have no dispersion. In the model that corrects for periodic images, the sheet has its bulk crystal's permittivities over one layer's spacing, and a further 0.6 Å of vacuum, with smoothed edges, parts it from the insulator on each side. That width was fitted to the far atoms' potentials in 58 charged states of such stacks with glasses, and in five with h-BN. The learned potential PET-MAD proposed the forms. Each defect is in its lowest held charge, and a group such as OH is whole unless a note says otherwise. A layer's band edges are calculated apart, in the same functional on a k-mesh, and lined up by the potential at its inner atoms. They are the bulk material's, and lack a thin layer's confinement, though a monolayer's are those of the lone sheet. A crystal's have r²SCAN's shift from spin–orbit coupling, which nothing else has, and a glass's lie in the tails of its bands. Against 10 measured activation energies of H₂'s reaction with dangling bonds and of the H's loss, with zero-point terms, HSE06 was 0.35 eV off on average (16% of their size). That missed our marks, but beat predicting no change between like cases. The others' mean misses were: HISS 0.36 eV (17%), r²SCAN 0.39 eV (18%). At the Si and Ge of a channel, its barriers counted from H₂ in the gas were on average 0.33 eV too low (21%), and its energies to free an H atom 0.48 eV too high (18%). Some of the measured barriers count from H₂ dissolved in the oxide, which could move that first error by 0.1 eV (6%) either way. Those are all in Si, SiGe, SiC or SiO₂, and no other material's, passivant's or step's energy was checked. r²SCAN's anharmonic X–H stretches were on average 2.6% from 12 measured ones, some of them on free surfaces. That failed our check, as it did no better between like cases than predicting no change. Against 10 measured levels of dangling bonds at Si and SiC under SiO₂, HSE06 was 0.58 eV off on average (28% of the gap). That failed our check, as it did no better between like cases than predicting no change. On Si its +1/0 levels were on average 0.31 eV too low (28%), and its 0/−1 levels 0.13 eV too high (12%). On SiC those of a C adatom over a second-layer C, which may not be the measured centre, were 2.01 eV too high (62%). Against 46 measured levels of main-group defects in bulk crystals, placed in the middle of such stacks' channels, HSE06 gave a value for 43, and was 0.13 eV off on average (7% of the gap). That missed our marks, but beat predicting no change between like cases. Against 24 measured levels of transition metals placed likewise, HSE06 was 0.18 eV off on average (13% of the gap). That passed our check. Against 9 measured levels in insulators, which are less surely assigned, HSE06 gave a value for 7, and was 0.54 eV off on average (8% of the insulator's calculated gap), mostly too low. That missed our marks, but beat predicting no change between like cases. Against 36 measured valence offsets at insulators, HSE06 was 0.73 eV off on average (36% of their size), mostly too low. That missed our marks, but beat predicting no change between like cases. HSE06's isotropic hyperfine couplings were a median of 22% from 9 measured ones. That missed our marks, but beat predicting no change between like cases."], "members": [{"member": "F", "note": "At mid-gap HSE06 has the charge +1 when bare, and +2 with the passivant. Bare: In HSE06's charge +1 the atoms that have moved or rebonded reach nearly or right across the cell, so that form may need its own periodic images. Bare: In HSE06's charge +1 the whole sheet has slid along the film, as only so small a cell allows. That is in its energy. With the passivant: In HSE06 these atoms have left their sites in the clean stack, by up to 1.7 Å: in charge 0, F331. The energies and levels of such a charge include that rearrangement. With the passivant: In HSE06's charge +2, +1 and 0 the whole sheet has slid along the film, as only so small a cell allows. That is in its energy.", "HSE06": -3.79, "HISS": -4.28, "r²SCAN": -3.8}, {"member": "H", "note": "At mid-gap HSE06 has the charge +1 when bare, and 0 with the passivant. Bare: In HSE06's charge +1 the atoms that have moved or rebonded reach nearly or right across the cell, so that form may need its own periodic images. Bare: In HSE06's charge +1 the whole sheet has slid along the film, as only so small a cell allows. That is in its energy. With the passivant: In HSE06 these atoms have left their sites in the clean stack, by up to 1.7 Å: in charge 0, H331. The energies and levels of such a charge include that rearrangement. With the passivant: In HSE06's charge +2, +1 and 0 the whole sheet has slid along the film, as only so small a cell allows. That is in its energy.", "HSE06": 0.07, "HISS": 0.19, "r²SCAN": 0.12}], "agreement": {"margin": 0.05, "all methods": {"on_each_member's_sign": {"agree": 2, "disagree": 0}, "on_each_pair's_order": {"agree": 1, "disagree": 0}}, "HISS against HSE06": {"on_each_member's_sign": {"agree": 2, "disagree": 0}, "on_each_pair's_order": {"agree": 1, "disagree": 0}, "mean_difference": -0.185, "mean_absolute_difference_as_percent_of_the_mean_size": 15.8, "mean_absolute_difference_in_changes_between_members_as_percent_of_their_mean_size": 15.8}, "r²SCAN against HSE06": {"on_each_member's_sign": {"agree": 2, "disagree": 0}, "on_each_pair's_order": {"agree": 1, "disagree": 0}, "mean_difference": 0.02, "mean_absolute_difference_as_percent_of_the_mean_size": 1.6, "mean_absolute_difference_in_changes_between_members_as_percent_of_their_mean_size": 1.6}}}, {"quantity": "the level +2/+1 with the passivant, in eV over the valence edge of monolayer MoS₂", "methods_and_checks": ["Plane-wave PAW DFT, with waves that fade out about a cutoff of 510 eV and end at 561, the one k-point (¼, ¼, ¼) and 0.01 eV of Gaussian smearing. The meta-GGA r²SCAN and the screened hybrid HSE06 each relaxed all the atoms, at a fixed lattice. In this stack r²SCAN has rVV10 and HSE06 has D3(BJ), and the others have no dispersion. In the model that corrects for periodic images, the sheet has its bulk crystal's permittivities over one layer's spacing, and a further 0.6 Å of vacuum, with smoothed edges, parts it from the insulator on each side. That width was fitted to the far atoms' potentials in 58 charged states of such stacks with glasses, and in five with h-BN. The learned potential PET-MAD proposed the forms. Each defect is in its lowest held charge, and a group such as OH is whole unless a note says otherwise. A layer's band edges are calculated apart, in the same functional on a k-mesh, and lined up by the potential at its inner atoms. They are the bulk material's, and lack a thin layer's confinement, though a monolayer's are those of the lone sheet. A crystal's have r²SCAN's shift from spin–orbit coupling, which nothing else has, and a glass's lie in the tails of its bands. Against 10 measured activation energies of H₂'s reaction with dangling bonds and of the H's loss, with zero-point terms, HSE06 was 0.35 eV off on average (16% of their size). That missed our marks, but beat predicting no change between like cases. The others' mean misses were: HISS 0.36 eV (17%), r²SCAN 0.39 eV (18%). At the Si and Ge of a channel, its barriers counted from H₂ in the gas were on average 0.33 eV too low (21%), and its energies to free an H atom 0.48 eV too high (18%). Some of the measured barriers count from H₂ dissolved in the oxide, which could move that first error by 0.1 eV (6%) either way. Those are all in Si, SiGe, SiC or SiO₂, and no other material's, passivant's or step's energy was checked. r²SCAN's anharmonic X–H stretches were on average 2.6% from 12 measured ones, some of them on free surfaces. That failed our check, as it did no better between like cases than predicting no change. Against 10 measured levels of dangling bonds at Si and SiC under SiO₂, HSE06 was 0.58 eV off on average (28% of the gap). That failed our check, as it did no better between like cases than predicting no change. On Si its +1/0 levels were on average 0.31 eV too low (28%), and its 0/−1 levels 0.13 eV too high (12%). On SiC those of a C adatom over a second-layer C, which may not be the measured centre, were 2.01 eV too high (62%). Against 46 measured levels of main-group defects in bulk crystals, placed in the middle of such stacks' channels, HSE06 gave a value for 43, and was 0.13 eV off on average (7% of the gap). That missed our marks, but beat predicting no change between like cases. Against 24 measured levels of transition metals placed likewise, HSE06 was 0.18 eV off on average (13% of the gap). That passed our check. Against 9 measured levels in insulators, which are less surely assigned, HSE06 gave a value for 7, and was 0.54 eV off on average (8% of the insulator's calculated gap), mostly too low. That missed our marks, but beat predicting no change between like cases. Against 36 measured valence offsets at insulators, HSE06 was 0.73 eV off on average (36% of their size), mostly too low. That missed our marks, but beat predicting no change between like cases. HSE06's isotropic hyperfine couplings were a median of 22% from 9 measured ones. That missed our marks, but beat predicting no change between like cases."], "members": [{"member": "F", "note": "In HSE06 these two charges are never the lowest together. Bare: In HSE06's charge +1 the whole sheet has slid along the film, as only so small a cell allows. That is in its energy. With the passivant: In HSE06 these atoms have left their sites in the clean stack, by up to 1.7 Å: in charge 0, F331. The energies and levels of such a charge include that rearrangement. With the passivant: In HSE06's charge +2, +1 and 0 the whole sheet has slid along the film, as only so small a cell allows. That is in its energy.", "HSE06": 1.75, "HISS": 2.0, "TASK": 1.77, "r²SCAN": 1.45}, {"member": "H", "note": "In HSE06 these two charges are never the lowest together. Bare: In HSE06's charge +1 the whole sheet has slid along the film, as only so small a cell allows. That is in its energy. With the passivant: In HSE06 these atoms have left their sites in the clean stack, by up to 1.7 Å: in charge 0, H331. The energies and levels of such a charge include that rearrangement. With the passivant: In HSE06's charge +2, +1 and 0 the whole sheet has slid along the film, as only so small a cell allows. That is in its energy.", "HSE06": 1.29, "HISS": 1.49, "TASK": 1.39, "r²SCAN": 1.02}], "agreement": {"margin": 0.05, "HISS against HSE06": {"on_each_member's_sign": {"agree": 2, "disagree": 0}, "on_each_pair's_order": {"agree": 1, "disagree": 0}, "mean_difference": 0.225, "mean_absolute_difference_as_percent_of_the_mean_size": 14.8, "mean_absolute_difference_in_changes_between_members_as_percent_of_their_mean_size": 10.9}, "TASK against HSE06": {"on_each_member's_sign": {"agree": 2, "disagree": 0}, "on_each_pair's_order": {"agree": 1, "disagree": 0}, "mean_difference": 0.06, "mean_absolute_difference_as_percent_of_the_mean_size": 3.9, "mean_absolute_difference_in_changes_between_members_as_percent_of_their_mean_size": 17.4}, "r²SCAN against HSE06": {"on_each_member's_sign": {"agree": 2, "disagree": 0}, "on_each_pair's_order": {"agree": 1, "disagree": 0}, "mean_difference": -0.285, "mean_absolute_difference_as_percent_of_the_mean_size": 18.8, "mean_absolute_difference_in_changes_between_members_as_percent_of_their_mean_size": 6.5}}}, {"quantity": "the level +2/0 with the passivant, in eV over the valence edge of monolayer MoS₂", "methods_and_checks": ["Plane-wave PAW DFT, with waves that fade out about a cutoff of 510 eV and end at 561, the one k-point (¼, ¼, ¼) and 0.01 eV of Gaussian smearing. The meta-GGA r²SCAN and the screened hybrid HSE06 each relaxed all the atoms, at a fixed lattice. In this stack r²SCAN has rVV10 and HSE06 has D3(BJ), and the others have no dispersion. In the model that corrects for periodic images, the sheet has its bulk crystal's permittivities over one layer's spacing, and a further 0.6 Å of vacuum, with smoothed edges, parts it from the insulator on each side. That width was fitted to the far atoms' potentials in 58 charged states of such stacks with glasses, and in five with h-BN. The learned potential PET-MAD proposed the forms. Each defect is in its lowest held charge, and a group such as OH is whole unless a note says otherwise. A layer's band edges are calculated apart, in the same functional on a k-mesh, and lined up by the potential at its inner atoms. They are the bulk material's, and lack a thin layer's confinement, though a monolayer's are those of the lone sheet. A crystal's have r²SCAN's shift from spin–orbit coupling, which nothing else has, and a glass's lie in the tails of its bands. Against 10 measured activation energies of H₂'s reaction with dangling bonds and of the H's loss, with zero-point terms, HSE06 was 0.35 eV off on average (16% of their size). That missed our marks, but beat predicting no change between like cases. The others' mean misses were: HISS 0.36 eV (17%), r²SCAN 0.39 eV (18%). At the Si and Ge of a channel, its barriers counted from H₂ in the gas were on average 0.33 eV too low (21%), and its energies to free an H atom 0.48 eV too high (18%). Some of the measured barriers count from H₂ dissolved in the oxide, which could move that first error by 0.1 eV (6%) either way. Those are all in Si, SiGe, SiC or SiO₂, and no other material's, passivant's or step's energy was checked. r²SCAN's anharmonic X–H stretches were on average 2.6% from 12 measured ones, some of them on free surfaces. That failed our check, as it did no better between like cases than predicting no change. Against 10 measured levels of dangling bonds at Si and SiC under SiO₂, HSE06 was 0.58 eV off on average (28% of the gap). That failed our check, as it did no better between like cases than predicting no change. On Si its +1/0 levels were on average 0.31 eV too low (28%), and its 0/−1 levels 0.13 eV too high (12%). On SiC those of a C adatom over a second-layer C, which may not be the measured centre, were 2.01 eV too high (62%). Against 46 measured levels of main-group defects in bulk crystals, placed in the middle of such stacks' channels, HSE06 gave a value for 43, and was 0.13 eV off on average (7% of the gap). That missed our marks, but beat predicting no change between like cases. Against 24 measured levels of transition metals placed likewise, HSE06 was 0.18 eV off on average (13% of the gap). That passed our check. Against 9 measured levels in insulators, which are less surely assigned, HSE06 gave a value for 7, and was 0.54 eV off on average (8% of the insulator's calculated gap), mostly too low. That missed our marks, but beat predicting no change between like cases. Against 36 measured valence offsets at insulators, HSE06 was 0.73 eV off on average (36% of their size), mostly too low. That missed our marks, but beat predicting no change between like cases. HSE06's isotropic hyperfine couplings were a median of 22% from 9 measured ones. That missed our marks, but beat predicting no change between like cases."], "members": [{"member": "F", "note": "Bare: In HSE06's charge +1 the whole sheet has slid along the film, as only so small a cell allows. That is in its energy. With the passivant: In HSE06 these atoms have left their sites in the clean stack, by up to 1.7 Å: in charge 0, F331. The energies and levels of such a charge include that rearrangement. With the passivant: In HSE06's charge +2, +1 and 0 the whole sheet has slid along the film, as only so small a cell allows. That is in its energy.", "HSE06": 1.24, "HISS": 1.48, "TASK": 1.18, "r²SCAN": 0.99}, {"member": "H", "note": "Bare: In HSE06's charge +1 the whole sheet has slid along the film, as only so small a cell allows. That is in its energy. With the passivant: In HSE06 these atoms have left their sites in the clean stack, by up to 1.7 Å: in charge 0, H331. The energies and levels of such a charge include that rearrangement. With the passivant: In HSE06's charge +2, +1 and 0 the whole sheet has slid along the film, as only so small a cell allows. That is in its energy.", "HSE06": 0.89, "HISS": 1.1, "TASK": 0.87, "r²SCAN": 0.7}], "agreement": {"margin": 0.05, "HISS against HSE06": {"on_each_member's_sign": {"agree": 2, "disagree": 0}, "on_each_pair's_order": {"agree": 1, "disagree": 0}, "mean_difference": 0.225, "mean_absolute_difference_as_percent_of_the_mean_size": 21.1, "mean_absolute_difference_in_changes_between_members_as_percent_of_their_mean_size": 8.6}, "TASK against HSE06": {"on_each_member's_sign": {"agree": 2, "disagree": 0}, "on_each_pair's_order": {"agree": 1, "disagree": 0}, "mean_difference": -0.04, "mean_absolute_difference_as_percent_of_the_mean_size": 3.8, "mean_absolute_difference_in_changes_between_members_as_percent_of_their_mean_size": 11.4}, "r²SCAN against HSE06": {"on_each_member's_sign": {"agree": 2, "disagree": 0}, "on_each_pair's_order": {"agree": 1, "disagree": 0}, "mean_difference": -0.22, "mean_absolute_difference_as_percent_of_the_mean_size": 20.7, "mean_absolute_difference_in_changes_between_members_as_percent_of_their_mean_size": 17.1}}}, {"quantity": "the level +1/0 with the passivant, in eV over the valence edge of monolayer MoS₂", "methods_and_checks": ["Plane-wave PAW DFT, with waves that fade out about a cutoff of 510 eV and end at 561, the one k-point (¼, ¼, ¼) and 0.01 eV of Gaussian smearing. The meta-GGA r²SCAN and the screened hybrid HSE06 each relaxed all the atoms, at a fixed lattice. In this stack r²SCAN has rVV10 and HSE06 has D3(BJ), and the others have no dispersion. In the model that corrects for periodic images, the sheet has its bulk crystal's permittivities over one layer's spacing, and a further 0.6 Å of vacuum, with smoothed edges, parts it from the insulator on each side. That width was fitted to the far atoms' potentials in 58 charged states of such stacks with glasses, and in five with h-BN. The learned potential PET-MAD proposed the forms. Each defect is in its lowest held charge, and a group such as OH is whole unless a note says otherwise. A layer's band edges are calculated apart, in the same functional on a k-mesh, and lined up by the potential at its inner atoms. They are the bulk material's, and lack a thin layer's confinement, though a monolayer's are those of the lone sheet. A crystal's have r²SCAN's shift from spin–orbit coupling, which nothing else has, and a glass's lie in the tails of its bands. Against 10 measured activation energies of H₂'s reaction with dangling bonds and of the H's loss, with zero-point terms, HSE06 was 0.35 eV off on average (16% of their size). That missed our marks, but beat predicting no change between like cases. The others' mean misses were: HISS 0.36 eV (17%), r²SCAN 0.39 eV (18%). At the Si and Ge of a channel, its barriers counted from H₂ in the gas were on average 0.33 eV too low (21%), and its energies to free an H atom 0.48 eV too high (18%). Some of the measured barriers count from H₂ dissolved in the oxide, which could move that first error by 0.1 eV (6%) either way. Those are all in Si, SiGe, SiC or SiO₂, and no other material's, passivant's or step's energy was checked. r²SCAN's anharmonic X–H stretches were on average 2.6% from 12 measured ones, some of them on free surfaces. That failed our check, as it did no better between like cases than predicting no change. Against 10 measured levels of dangling bonds at Si and SiC under SiO₂, HSE06 was 0.58 eV off on average (28% of the gap). That failed our check, as it did no better between like cases than predicting no change. On Si its +1/0 levels were on average 0.31 eV too low (28%), and its 0/−1 levels 0.13 eV too high (12%). On SiC those of a C adatom over a second-layer C, which may not be the measured centre, were 2.01 eV too high (62%). Against 46 measured levels of main-group defects in bulk crystals, placed in the middle of such stacks' channels, HSE06 gave a value for 43, and was 0.13 eV off on average (7% of the gap). That missed our marks, but beat predicting no change between like cases. Against 24 measured levels of transition metals placed likewise, HSE06 was 0.18 eV off on average (13% of the gap). That passed our check. Against 9 measured levels in insulators, which are less surely assigned, HSE06 gave a value for 7, and was 0.54 eV off on average (8% of the insulator's calculated gap), mostly too low. That missed our marks, but beat predicting no change between like cases. Against 36 measured valence offsets at insulators, HSE06 was 0.73 eV off on average (36% of their size), mostly too low. That missed our marks, but beat predicting no change between like cases. HSE06's isotropic hyperfine couplings were a median of 22% from 9 measured ones. That missed our marks, but beat predicting no change between like cases."], "members": [{"member": "F", "note": "In HSE06 these two charges are never the lowest together. Bare: In HSE06's charge +1 the whole sheet has slid along the film, as only so small a cell allows. That is in its energy. With the passivant: In HSE06 these atoms have left their sites in the clean stack, by up to 1.7 Å: in charge 0, F331. The energies and levels of such a charge include that rearrangement. With the passivant: In HSE06's charge +2, +1 and 0 the whole sheet has slid along the film, as only so small a cell allows. That is in its energy.", "HSE06": 0.73, "HISS": 0.97, "TASK": 0.59, "r²SCAN": 0.52}, {"member": "H", "note": "In HSE06 these two charges are never the lowest together. Bare: In HSE06's charge +1 the whole sheet has slid along the film, as only so small a cell allows. That is in its energy. With the passivant: In HSE06 these atoms have left their sites in the clean stack, by up to 1.7 Å: in charge 0, H331. The energies and levels of such a charge include that rearrangement. With the passivant: In HSE06's charge +2, +1 and 0 the whole sheet has slid along the film, as only so small a cell allows. That is in its energy.", "HSE06": 0.5, "HISS": 0.71, "TASK": 0.35, "r²SCAN": 0.37}], "agreement": {"margin": 0.05, "HISS against HSE06": {"on_each_member's_sign": {"agree": 2, "disagree": 0}, "on_each_pair's_order": {"agree": 1, "disagree": 0}, "mean_difference": 0.225, "mean_absolute_difference_as_percent_of_the_mean_size": 36.6, "mean_absolute_difference_in_changes_between_members_as_percent_of_their_mean_size": 13.0}, "TASK against HSE06": {"on_each_member's_sign": {"agree": 2, "disagree": 0}, "on_each_pair's_order": {"agree": 1, "disagree": 0}, "mean_difference": -0.145, "mean_absolute_difference_as_percent_of_the_mean_size": 23.6, "mean_absolute_difference_in_changes_between_members_as_percent_of_their_mean_size": 4.3}, "r²SCAN against HSE06": {"on_each_member's_sign": {"agree": 2, "disagree": 0}, "on_each_pair's_order": {"agree": 1, "disagree": 0}, "mean_difference": -0.17, "mean_absolute_difference_as_percent_of_the_mean_size": 27.6, "mean_absolute_difference_in_changes_between_members_as_percent_of_their_mean_size": 34.8}}}]}